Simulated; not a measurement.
{"formula": "KLi2AgI4", "space_group": "I-42m", "property": "effective masses", "method": {"name": "r²SCAN+rVV10 without spin–orbit coupling or phonons, as the bare bands' conductivity masses, averaged over each edge's carriers at 300 K", "program": "The DFT code and BoltzTraP2 26.3.1", "known_error": "We have no test on bands as narrow as its holes', whose masses depend strongly on the functional, and whose real carriers often hop as small polarons, while in our tests the electrons' masses of 12 semiconductors were 8% off HSE06's."}, "notes": ["A carrier's mass is the harmonic mean over directions.", "The distance to the next band is the least at one k-point, among the states within 0.1 eV of the edge.", "A density-of-states mass gives the effective density of states at 300 K, and can lie under the conductivity mass where a band isn't parabolic.", "Spin–orbit coupling on its heavy atoms can change the masses markedly.", "Coordinates of k are in the reciprocal axes of the conventional cell.", "The remaining notes are on the crystal's structure and ground state.", "r²SCAN+rVV10 puts Cu's and Ag's filled d levels too high, so such a compound's gap is typically 1 to 2 eV too narrow, and can close.", "With spin–orbit coupling a gap in r²SCAN+rVV10 is usually too narrow, so it needn't be nearer the real one than the gap without."], "caution": "The crystal's structure or ground state is in some doubt; see the notes after the results.", "values": {"electron_mass_mₑ": 0.33, "electron_density_of_states_mass_mₑ": 0.32, "effective_density_of_conduction_states_at_300_K_per_cm3": 4.6e+18, "conduction_bottom_at": "Γ", "distance_to_the_next_conduction_band_eV": 0.89, "hole_mass_mₑ": 3.6, "hole_masses_by_direction_mₑ": {"in the ab plane": 4.5, "along c": 2.5}, "hole_density_of_states_mass_mₑ": 2.9, "effective_density_of_valence_states_at_300_K_per_cm3": 1.2e+20, "valence_top_at": "zone-boundary point k = (0, 0, 1)", "distance_to_the_next_valence_band_eV": 0.11}, "structure": {"cell": {"a": 7.733, "c": 9.074}, "sites": [["K", "2a", 0, 0, 0], ["Li", "4d", 0, 0.5, 0.25], ["Ag", "2b", 0, 0, 0.5], ["I", "8i", 0.2165, 0.2165, 0.3309]], "relaxed_in": "r²SCAN+rVV10", "starting_structure": "a calculated one from the Alexandria database"}, "ground_state": {"method": "r²SCAN+rVV10", "program": "dft", "energy_above_hull_meV_per_atom": 50, "magnetic_order": "none"}, "notes_on_the_results": {"notes": ["The remaining notes are on the crystal's structure and ground state.", "The crystal's relaxation moved far from the starting structure."]}, "run_times": {"this_property": ["r²SCAN+rVV10 single point with band energies, 2 runs (8 atoms, 45 k-points): 16 s (bands at 27 k-points) and 21 s (bands at 39 k-points) on 4 vCPUs (Intel Xeon).", "r²SCAN+rVV10 single point with band energies, 4 runs (8 atoms, 45 k-points): from 20 s (bands at 140 k-points) to 42 s (bands at 320 k-points) on 16 vCPUs (Intel Xeon), summing to 1.9 min.", "BoltzTraP2, band interpolation and Boltzmann transport (8 atoms, 4 bands, 323 irreducible k-points): 9 s on 4 vCPUs (AMD EPYC).", "Together these used 33 vCPU-minutes."]}}